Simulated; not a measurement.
{"formula": "ScCo2ZnGe2", "space_group": "P-3m1", "property": "relaxed structure and formation energy", "method": {"name": "r²SCAN", "program": "dft", "known_error": "On magnetic metals in our tests, it missed measured formation enthalpies by 0.08 eV per atom and volumes by 2% on average. Its competing phases and elements may have used any of our builds. Put on one zero, their energies agreed within 0.13 meV per atom in nine of ten, but about one magnetic run in fifty ended in another state."}, "notes": ["A learned potential took the relaxation's first steps, and DFT finished it. No distortion of lower symmetry was looked for, except any that an order of spins or orbitals brings, so the crystal may be unstable against one.", "The hull is built from a list of measured and predicted phases of these elements, in the same method. Most of those were relaxed by a learned potential and then loosely by DFT, which in a few left the potential's cell as it was.", "In our tests the cohesive energies of 22 transition metals missed by 0.4 eV per atom on average, and a compound carries its elements' errors in proportion.", "The states at the Fermi level are averaged over about 0.1 eV.", "Our list of phases has no other structure of this formula, so none was compared.", "r²SCAN puts the magnetic metals Cr, Fe and Co too low in energy beside many of their compounds, so one that has been made can seem unstable, most of all where that element is among its competing phases. In our tests, the formation energies of CoSb, Co₂P, Zr₂Co, HfCo₂, FeGe, FeSi and Cr₃Si lay about 0.1 to 0.2 eV per atom above measured ones, but those of Pt's alloys with Cr or Fe (CrPt₃, FePt, FePt₃ and Fe₃Pt) lay about as far below."], "caution": "Some of these results are doubtful; see the notes after them.", "structure": {"cell": {"a": 3.984, "c": 6.277}, "sites": [["Sc", "1a", 0, 0, 0], ["Co", "2d", "1/3", "2/3", 0.3549], ["Zn", "1b", 0, 0, 0.5], ["Ge", "2d", "1/3", "2/3", 0.7421]], "relaxed_in": "r²SCAN", "before_relaxation": {"source": "a calculated one from the Alexandria database", "space_group": "P-3m1", "cell": {"a": 4.025, "c": 6.249}, "sites": [["Sc", "1a", 0, 0, 0], ["Co", "2d", "1/3", "2/3", 0.3533], ["Zn", "1b", 0, 0, 0.5], ["Ge", "2d", "1/3", "2/3", 0.7454]]}}, "values": {"formation_energy_eV_per_atom": -0.341, "energy_above_hull_meV_per_atom": 54, "cohesive_energy_eV_per_atom": 4.13, "band_gap_eV": 0.0, "states_at_fermi_level_per_eV_per_atom": 0.54, "unenhanced_sommerfeld_coefficient_mJ_per_K2_per_mol_of_atoms": 1.28, "density_g_per_cm3": 7.19, "volume_Å3_per_atom": 14.38, "magnetic_order": "antiferromagnetic", "kind_of_order_is_decided_in_this_method": false, "net_moment_μB_per_formula_unit": 0.0, "dimensions_of_bonding": 3, "is_polar": false, "nearest_neighbours_Å": {"Co–Ge": 2.38, "Co–Zn": 2.47, "Sc–Ge": 2.81}, "neighbours": {"Sc": "6 Ge at 2.81 Å, 2 Zn at 3.14 Å and 6 Co at 3.20 Å", "Co": "4 Ge (3 at 2.38 and 1 at 2.43 Å), 3 Zn at 2.47 Å, 3 Co at 2.93 Å and 3 Sc at 3.20 Å", "Zn": "6 Co at 2.47 Å, 6 Ge at 2.76 Å and 2 Sc at 3.14 Å", "Ge": "4 Co (3 at 2.38 and 1 at 2.43 Å), 3 Zn at 2.76 Å and 3 Sc at 2.81 Å"}, "shortest_distances_of_other_pairs_Å": {"Ge–Ge": 3.81, "Sc–Sc": 3.98, "Zn–Zn": 3.98}, "lowest_mixture_of_other_formulas": [{"formula": "Sc4Co7Ge6", "space_group": "Im-3m", "share_of_atoms": 0.708, "formation_energy_eV_per_atom": -0.536, "structure_is_from": "the Materials Project"}, {"formula": "Co2Zn11", "space_group": "I-43m", "share_of_atoms": 0.197, "formation_energy_eV_per_atom": -0.065, "structure_is_from": "the Materials Project"}, {"formula": "Ge", "share_of_atoms": 0.072}, {"formula": "CoGe", "space_group": "Pnma", "share_of_atoms": 0.023, "formation_energy_eV_per_atom": -0.104, "structure_is_by_analogy": true}], "energy_above_that_mixture_meV_per_atom": 54}, "notes_on_the_results": {"notes": ["The formation energy is relative to hcp Sc (ferromagnetic in r²SCAN, unlike the real metal; the moments lower that metal by about 40 meV per Sc atom), ferromagnetic fcc Co (lower in r²SCAN than its usual form), hcp Zn and diamond Ge.", "The magnetic order is undecided, since the lowest states are too close to rank with confidence. DFT often gives a metal weak moments that the real one lacks, so this one's may not be real."]}, "run_times": {"relaxation_and_ground_state": ["The learned potential PET-OMat, first guess at the structure, which DFT may not use (6 atoms): 8 s on 4 vCPUs (Intel Xeon).", "r²SCAN single point, 10 runs: from 6 s (6 atoms, 450 k-points, light settings) to 44 s (6 atoms, 450 k-points, spin-polarised, light settings) on 4 vCPUs, summing to 3.1 min.", "r²SCAN single point, 6 runs (spin-polarised): from 14 s (12 atoms, 288 k-points, light settings) to 50 s (24 atoms, 144 k-points, light settings) on 16 vCPUs (AMD EPYC), summing to 2.7 min.", "r²SCAN relaxation (6 atoms, 450 k-points, 6 steps): 18 s on 4 vCPUs (AMD EPYC).", "r²SCAN relaxation, 2 runs (spin-polarised): 14 s (6 atoms, 450 k-points, 6 steps) and 25 s (12 atoms, 240 k-points, 5 steps) on 16 vCPUs (AMD EPYC).", "r²SCAN single point (12 atoms, 225 k-points, spin-polarised, light settings): 44 s on 4 vCPUs (AMD EPYC).", "r²SCAN single point with band energies (12 atoms, 768 k-points, bands at 372 k-points, spin-polarised): 69 s on 16 vCPUs (AMD EPYC).", "Together these used 89 vCPU-minutes."]}}